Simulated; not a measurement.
{"formula": "Y2O3", "space_group": "R-3c", "property": "large polarons", "method": {"name": "r²SCAN, by Fröhlich's model and Feynman's solution of it, from the band masses, the Born charges and the vibrations at Γ", "program": "dft", "known_error": "In our tests on six simple semiconductors and halides, the electrons' coupling lay within 20% of the value that follows from measurements in five (listed by Devreese, arXiv:cond-mat/0004497) and was half of it in CuCl (whose measured phonon we took from memory), and holes, edges of d or f bands and compounds of Pb, Bi or Po weren't tested."}, "notes": ["Masses are in electron masses, at the polar phonons' energy from each band edge, and α is the Fröhlich coupling. The model leaves out short-range forces, which can trap a carrier whatever its α.", "Here k is in the reciprocal vectors of the cell that is given.", "The remaining notes are on the crystal's structure and ground state.", "The gap in r²SCAN is typically 20 to 30% too narrow, by our tests."], "caution": "The crystal's structure or ground state is in some doubt; see the notes after the results.", "values": {"electron_frohlich_coupling": 1.95, "electron_polaron_binding_meV": 148, "electron_polaron_mass_m_e": 0.85, "hole_frohlich_coupling": null, "hole_polaron_binding_meV": null, "hole_polaron_mass_m_e": null, "mean_longitudinal_polar_phonon_meV": 74}, "structure": {"cell": {"a": 5.784, "c": 15.079}, "sites": [["Y", "12c", 0, 0, 0.1417], ["O", "18e", 0.2926, 0, 0.25]], "relaxed_in": "r²SCAN", "starting_structure": "a calculated one from the Open Quantum Materials Database"}, "ground_state": {"method": "r²SCAN", "program": "dft", "energy_above_hull_meV_per_atom": 50, "magnetic_order": "none"}, "notes_on_the_results": {"notes": ["ε∞ is 3.86 and ε₀ is 15.0, and 1/ε∞ − 1/ε₀, as a mean over directions, is 0.192. The longitudinal polar modes that screen most lie at about 76 meV.", "Electrons, at Γ: the conductivity mass is 0.58, and α uses ⟨√m⟩² = 0.56. Summed over the polar modes, α is 1.95, and with a mean phonon of 74 meV the length √(ħ/2mω) is 9.6 Å. The polaron is bound by 148 meV, and its mass is 0.85.", "Holes, at a point near k = (0, 0.5, 0.57): the conductivity mass is 3.1, and α uses ⟨√m⟩² = 2.8. Summed over the polar modes, α is 4.37, and with a mean phonon of 74 meV the length √(ħ/2mω) is 4.3 Å. The polaron is bound by 344 meV, and its mass is 10. With the band's anisotropy, the coupling adds to the polaron's mass, to first order, as α = 4.96 would in a round band. By direction and band, the masses run from about 1.6 to 9.7 or more, so one mass stands for them only roughly. So heavy a carrier, with so short a length, may really be a small polaron, which this model doesn't describe. Many carriers would lie further from the edge than the band was followed, so the conductivity mass and the polaron's mass are rough. The band is no ellipsoid, and by a rough estimate its warping could change the polaron's mass by over a fifth. None of these numbers for the holes counts as a value, since in r²SCAN another valley at a point near k = (0.17, 0.17, 0), or a flat stretch of the band, lies within 0.05 eV of their edge, and the model leaves that out.", "Each band within 0.12 eV of an edge is calculated out to 0.4 Å⁻¹ from it, and interpolated smoothly between the calculated directions. The conductivity mass is from the carriers' mean squared speed in those bands, by Boltzmann's weights. Their kT is set to two fifths of the phonons' energy, so that a parabolic band's current would be carried at that energy.", "For the coupling and the range of masses, a band is taken as a parabola in each direction, which understates α and the polaron's mass where it flattens further out. Where it doesn't reach the phonons' energy, the parabola is fitted where it comes nearest to that, and is rough. In the coupling, a split-off band counts by its Boltzmann factor at 300 K, or is left out if it's over 0.04 eV away and flat in some direction. A polaron's mass is the conductivity mass times the factor that Feynman's whole solution gives for the ellipsoid that best fits its band.", "The remaining notes are on the crystal's structure and ground state.", "The crystal lies 50 meV per atom above another structure of this formula, a measured one (COD 1513300) in space group Ia-3."]}, "run_times": {"this_property": ["r²SCAN DFPT Γ-point phonons, permittivity and Born charges with their ground state (10 atoms, 4×4×4 k-mesh, further k-points of its own for the field's response): 12 s on 16 vCPUs (Intel Xeon).", "r²SCAN single point with band energies, 4 runs (10 atoms, 4×4×4 k-mesh): from 4 s (bands at 1 k-point) to 7 s (bands at 56 k-points) on 4 vCPUs (Intel Xeon), summing to 21 s.", "r²SCAN single point with band energies (10 atoms, 4×4×4 k-mesh, bands at 204 k-points): 5 s on 16 vCPUs (Intel Xeon).", "Together these used 5.9 vCPU-minutes."]}}